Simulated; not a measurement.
{"material": "Pm-3m LaB₆(111) on Im-3m W(111)", "family": "joints between two conductors", "design": {"substrate": "W", "film": "LaB6", "fit": 1}, "method": "One abrupt interface between two stoichiometric slabs in vacuum, at 0 K, with the film strained to the substrate. Indices are on the axes of each space group's standard setting. Each crystal was relaxed beforehand in r²SCAN+rVV10 in VASP. The learned potential PET-MAD ranked its faces and endings, and with D3 chose the arrangement, and but for magnetic metals and some other magnets set the film's thinning and inner displacements and each slab's far face, which DFT holds as they are. r²SCAN+rVV10 in our DFT code (PAW, 480 eV, dipole correction) relaxed up to 6 Å on each side of the interface, and the same atoms of each slab alone, for up to three pairs of endings. The values are those of the pair with the highest work of separation less the cost of its two cuts, which is the potential's less what the bare slabs gain in DFT.", "check_against_measurements": {"summary": "The works were compared with published values for 30 pairs. The 6 pairs of solid elements, whose values rest on estimated surface energies, were 0.27 J/m² off (root mean square), but the 24 of a metal on a carbide, nitride or boride, mostly measured as liquid drops and then raised by 28% (the median by which the solid metals' calculated surface energies exceed their liquids' measured surface tensions), were 1.3 J/m² too high on average, and their differences hardly beat predicting none (1.15 against 1.26 J/m²). The work functions of 41 faces, nearly all of elements, were 0.31 eV off, and 0.11 eV too low on average. Works between other compounds, and the distance, are unchecked. About a fifth of the library was added after this comparison: most of its magnets, ordered alloys and semimetals, every crystal of over 24 atoms, and those with Pr, Nd or a noble gas.", "properties": {"work of separation": {"bar": "missed, with an error in a change of 1.18 J/m², against a bar of 0.45 and 1.44 for predicting no change", "least_change_taken_as_resolved": "1.45 J/m²"}, "contact potential": {"bar": "missed, with an error in a change of 0.41 eV, against a bar of 0.30 and 0.82 for predicting no change", "least_change_taken_as_resolved": "0.45 eV"}}}, "warnings": ["Nothing tests how far the two crystals would react in time, or whether this interface could be grown. Other faces, endings or oxygen contents can give very different values."], "substrate": {"formula": "W", "space_group": "Im-3m", "lattice_lengths_A": [3.159, 3.159, 3.159], "face": "(111)", "cells_in_the_ending": 1, "outer_planes_before_relaxing": "W, W at 0.9 Å, W at 1.8 Å, W at 2.7 Å", "bare_work_function_eV": 4.26}, "film": {"formula": "LaB6", "space_group": "Pm-3m", "lattice_lengths_A": [4.148, 4.148, 4.148], "face": "(111)", "cells_in_the_ending": 1, "outer_planes_before_relaxing": "B₃, La at 0.5 Å, B₃ at 1.0 Å, B₃ at 2.4 Å", "on_the_relaxed_bare_face": "each element's outermost atom lies at a depth of 0.0 Å for B and 0.4 Å for La", "note": "The lattice lengths are the unstrained crystal's, and the bare levels the strained film's.", "bare_work_function_eV": 3.83}, "fit": "4 cells of LaB₆(111) on 7 of W(111), with [01-1] along [2-31], in 121.0 Å² and 231 atoms; the film is strained by +0.8% and +0.8% in the plane and −0.4% along its normal", "values": {"work_of_separation_J_per_m2": 3.0, "shortest_distance_across_A": 2.05, "contact_potential_eV": -0.42}, "standard_errors": {}, "definitions": {"work_of_separation_J_per_m2": "The energy to part the interface into two relaxed slabs, with the film still strained.", "shortest_distance_across_A": "The shortest distance between an atom of the substrate and one of the film.", "contact_potential_eV": "The film's work function less the substrate's, on the bare faces that join."}, "search": ["the learned potential PET-MAD, with D3's dispersion, relaxed 32 placings, and has a work of separation of 3.31 J/m² for this one", "LaB₆ ends, before relaxing and in one cell of its face, in B₃, La at 0.5 Å, B₃ at 1.0 Å, B₃ at 2.4 Å"], "other_endings": [], "bonding": "shortest distance across 2.05 Å (B–W, the film's atom first); contacts within 1.17 times their covalent radii and 0.7 Å of both atoms' shortest: B–W 28.1 per nm² at 2.05–2.88 Å, La–W 3.3 per nm² at 2.84–3.06 Å", "structure": {"cell_A": [[-2.234, 11.606, 0.0], [-8.935, -7.738, 0.0], [0.0, 0.0, 35.84]], "symbols": "W W W W W W W W W W W W W W W W W W W W W W W W W W W W W W W W W W W W W W W W W W W W W W W W W W W W W W W W W W W W W W W W W W W W W W W W W W W W W W W W W W W W W W W W W W W B B B La B B B B B B La B B B B B B La B B B B B B La B B B B B B La B B B B B B La B B B B B B La B B B B B B La B B B B B B La B B B B B B La B B B B B B La B B B B B B La B B B B B B La B B B B B B La B B B B B B La B B B B B B La B B B B B B La B B B B B B La B B B B B B La B B B B B B La B B B", "substrate_atoms": 91, "positions_from_the_learned_potential_A": [[-6.7, -3.87, 6.74], [-4.46, -2.58, 7.47], [-6.7, -1.3, 8.26], [-8.93, -0.0, 9.23], [-4.46, -2.58, 10.14], [-6.7, -1.29, 11.05], [-6.7, -3.87, 11.98], [-4.47, -2.58, 12.89], [-6.71, -1.27, 13.79], [-6.68, -3.84, 14.72], [-4.47, -2.55, 15.64], [-6.8, -1.21, 16.47], [-6.66, -3.58, 17.41], [-8.93, -0.0, 6.74], [-6.69, 1.29, 7.47], [-8.93, 2.57, 8.26], [-11.16, 3.87, 9.23], [-6.7, 1.29, 10.14], [-8.93, 2.58, 11.05], [-8.93, -0.0, 11.98], [-6.71, 1.3, 12.9], [-8.93, 2.58, 13.79], [-8.98, 0.01, 14.72], [-6.74, 1.33, 15.65], [-8.92, 2.56, 16.53], [-9.2, -0.1, 17.39], [-4.46, -0.0, 6.74], [-2.23, 1.29, 7.47], [-4.46, 2.57, 8.26], [-6.7, 3.87, 9.23], [-2.23, 1.29, 10.14], [-4.47, 2.58, 11.05], [-4.47, -0.0, 11.98], [-2.23, 1.3, 12.89], [-4.47, 2.59, 13.79], [-4.49, 0.02, 14.65], [-2.22, 1.28, 15.64], [-4.46, 2.61, 16.52], [-4.55, 0.05, 17.22], [-6.7, 3.87, 6.74], [-4.46, 5.15, 7.47], [-6.7, 6.44, 8.26], [-6.7, -3.87, 9.23], [-4.46, 5.16, 10.14], [-6.7, 6.45, 11.05], [-6.7, 3.87, 11.98], [-4.47, 5.15, 12.9], [-6.71, 6.45, 13.79], [-6.7, 3.87, 14.75], [-4.49, 5.11, 15.65], [-6.73, 6.45, 16.53], [-6.7, 3.87, 17.64], [-11.16, 3.87, 6.74], [-8.93, 5.15, 7.47], [-8.93, -5.16, 8.26], [-2.23, 3.87, 9.23], [-8.93, 5.16, 10.14], [-8.93, -5.16, 11.05], [0.0, 0.0, 11.98], [-8.92, 5.16, 12.9], [-8.92, -5.16, 13.79], [-11.14, 3.88, 14.65], [-8.89, 5.18, 15.65], [-8.83, -5.11, 16.48], [-11.09, 3.92, 17.23], [-2.23, 3.87, 6.74], [-8.93, -2.58, 7.47], [-2.23, 6.44, 8.26], [-4.46, 7.74, 9.23], [-8.93, -2.58, 10.14], [-2.23, 6.45, 11.05], [-2.23, 3.87, 11.98], [-8.94, -2.58, 12.91], [-2.25, 6.43, 13.79], [-2.22, 3.83, 14.72], [-8.94, -2.58, 15.6], [-2.25, 6.33, 16.48], [-2.02, 3.7, 17.4], [-4.46, 7.73, 6.74], [-2.23, 9.02, 7.47], [-2.23, -1.3, 8.26], [-4.46, -0.0, 9.23], [-2.23, 9.03, 10.14], [-2.23, -1.29, 11.05], [-4.47, 7.74, 11.98], [-2.23, 9.02, 12.89], [-2.24, -1.29, 13.78], [-4.48, 7.71, 14.65], [-2.26, 9.02, 15.64], [-2.24, -1.29, 16.4], [-4.47, 7.65, 17.23], [-4.27, 4.34, 29.1], [-8.33, 5.74, 29.1], [-7.51, 1.53, 29.1], [-10.06, 3.22, 28.7], [-5.72, 4.06, 28.39], [-7.36, 4.62, 28.39], [-7.03, 2.92, 28.39], [-7.7, 3.68, 26.91], [-6.05, 3.11, 26.9], [-6.38, 4.82, 26.91], [-7.81, 0.64, 26.34], [-9.05, 3.42, 25.94], [-10.73, 4.0, 25.94], [-10.39, 2.26, 25.94], [-2.12, 10.76, 24.49], [-9.38, 2.46, 24.49], [-9.73, 4.19, 24.5], [-6.7, 3.87, 24.02], [-3.47, 10.52, 23.5], [-8.49, 1.39, 23.52], [-7.06, -6.11, 23.53], [-4.35, 4.36, 22.12], [-8.3, 5.66, 22.12], [-7.46, 1.59, 22.12], [-10.0, 3.11, 21.69], [-5.72, 4.09, 21.2], [-7.39, 4.61, 21.2], [-7.01, 2.91, 21.2], [-7.7, 3.63, 19.77], [-6.0, 3.12, 19.77], [-6.41, 4.86, 19.77], [-7.43, 0.82, 19.36], [-8.99, 3.34, 18.69], [-10.6, 3.69, 19.21], [-10.22, 2.09, 18.52], [-7.62, -5.33, 29.1], [-2.74, 3.81, 29.1], [-1.93, -0.41, 29.1], [-4.47, 1.28, 28.7], [-9.07, -5.61, 28.39], [-1.78, 2.69, 28.39], [-1.45, 0.99, 28.39], [-2.11, 1.75, 26.91], [-0.46, 1.17, 26.9], [-0.79, 2.88, 26.91], [-2.23, -1.29, 26.34], [-3.47, 1.48, 25.94], [-5.14, 2.06, 25.94], [-4.81, 0.32, 25.94], [-5.47, 1.09, 24.49], [-3.8, 0.52, 24.49], [-4.14, 2.26, 24.5], [-1.12, 1.93, 24.02], [-6.82, 0.81, 23.53], [-2.92, -0.53, 23.51], [-3.66, 3.57, 23.52], [-7.74, -5.36, 22.1], [-2.67, 3.8, 22.05], [-1.94, -0.29, 22.08], [-4.4, 1.38, 21.69], [-9.08, -5.6, 21.1], [-1.76, 2.78, 21.04], [-1.52, 1.05, 21.08], [-2.05, 1.88, 19.55], [-0.46, 1.07, 19.7], [-0.63, 2.89, 19.54], [-2.23, -1.28, 19.41], [-3.4, 1.72, 18.51], [-5.11, 2.15, 18.69], [-4.6, 0.59, 19.21], [-3.15, -1.47, 29.1], [-7.21, -0.06, 29.1], [-6.4, -4.28, 29.1], [-8.94, -2.59, 28.7], [-4.61, -1.74, 28.39], [-6.24, -1.18, 28.39], [-5.92, -2.88, 28.39], [-6.58, -2.12, 26.91], [-4.93, -2.69, 26.9], [-5.26, -0.98, 26.91], [-6.7, -5.16, 26.34], [-7.94, -2.39, 25.94], [-9.61, -1.81, 25.94], [-9.27, -3.54, 25.94], [-1.0, 4.96, 24.49], [-8.26, -3.35, 24.49], [-8.61, -1.61, 24.5], [-5.59, -1.94, 24.02], [-2.34, 4.72, 23.51], [-7.39, -4.38, 23.51], [-8.15, -0.33, 23.51], [-3.25, -1.53, 22.08], [-7.12, -0.15, 22.1], [-6.43, -4.21, 22.05], [-8.94, -2.58, 21.39], [-4.62, -1.83, 21.08], [-6.25, -1.19, 21.1], [-5.99, -2.91, 21.05], [-6.66, -1.98, 19.55], [-5.08, -2.71, 19.55], [-5.17, -0.92, 19.7], [-6.75, -5.58, 19.36], [-8.04, -2.01, 18.4], [-9.88, -2.07, 18.4], [-8.9, -3.64, 18.4], [-8.74, 0.47, 29.1], [-3.86, 9.61, 29.1], [-3.05, 5.4, 29.1], [-5.59, 7.08, 28.7], [-10.19, 0.19, 28.39], [-2.89, 8.49, 28.39], [-2.56, 6.79, 28.39], [-3.23, 7.55, 26.91], [-1.58, 6.98, 26.9], [-1.91, 8.69, 26.91], [-3.35, 4.51, 26.34], [-4.59, 7.29, 25.94], [-6.26, 7.86, 25.94], [-5.92, 6.13, 25.94], [-6.59, 6.89, 24.49], [-4.91, 6.33, 24.49], [-5.26, 8.06, 24.5], [-2.24, 7.74, 24.02], [-5.73, -4.95, 23.52], [-4.0, 5.3, 23.54], [-4.79, 9.35, 23.51], [-8.78, 0.41, 22.05], [-3.75, 9.57, 22.08], [-3.02, 5.52, 22.1], [-5.7, 7.09, 21.69], [-10.13, 0.14, 21.04], [-2.81, 8.53, 21.08], [-2.56, 6.79, 21.1], [-3.32, 7.6, 19.7], [-1.66, 6.84, 19.55], [-1.82, 8.57, 19.55], [-3.7, 4.77, 19.36], [-4.92, 7.34, 19.21], [-6.49, 7.8, 18.51], [-6.02, 6.11, 18.69]], "relaxed_positions_A": [[-6.7, -3.87, 6.74], [-4.46, -2.58, 7.47], [-6.7, -1.3, 8.26], [-8.93, -0.0, 9.23], [-4.46, -2.58, 10.14], [-6.7, -1.29, 11.05], [-6.7, -3.87, 11.98], [-4.47, -2.58, 12.91], [-6.7, -1.27, 13.79], [-6.67, -3.86, 14.71], [-4.46, -2.55, 15.63], [-6.8, -1.25, 16.47], [-6.72, -3.63, 17.33], [-8.93, -0.0, 6.74], [-6.69, 1.29, 7.47], [-8.93, 2.57, 8.26], [-11.16, 3.87, 9.23], [-6.7, 1.29, 10.14], [-8.93, 2.58, 11.05], [-8.93, 0.0, 11.98], [-6.71, 1.3, 12.91], [-8.93, 2.59, 13.8], [-8.96, 0.02, 14.71], [-6.72, 1.33, 15.67], [-8.91, 2.57, 16.59], [-9.12, -0.15, 17.31], [-4.46, -0.0, 6.74], [-2.23, 1.29, 7.47], [-4.46, 2.57, 8.26], [-6.7, 3.87, 9.23], [-2.23, 1.29, 10.14], [-4.47, 2.58, 11.05], [-4.47, 0.0, 11.98], [-2.23, 1.29, 12.91], [-4.48, 2.58, 13.8], [-4.49, 0.02, 14.68], [-2.21, 1.27, 15.64], [-4.47, 2.6, 16.59], [-4.55, 0.03, 17.26], [-6.7, 3.87, 6.74], [-4.46, 5.15, 7.47], [-6.7, 6.44, 8.26], [-6.7, -3.87, 9.23], [-4.46, 5.16, 10.14], [-6.7, 6.45, 11.05], [-6.7, 3.87, 11.98], [-4.47, 5.14, 12.91], [-6.7, 6.44, 13.79], [-6.7, 3.87, 14.76], [-4.49, 5.12, 15.67], [-6.72, 6.43, 16.6], [-6.7, 3.86, 17.66], [-11.16, 3.87, 6.74], [-8.93, 5.15, 7.47], [-8.93, -5.16, 8.26], [-2.23, 3.87, 9.23], [-8.93, 5.16, 10.14], [-8.93, -5.16, 11.05], [0.0, 0.0, 11.98], [-8.92, 5.16, 12.91], [-8.92, -5.17, 13.79], [-11.14, 3.88, 14.68], [-8.89, 5.16, 15.67], [-8.84, -5.09, 16.48], [-11.1, 3.92, 17.26], [-2.23, 3.87, 6.74], [-8.93, -2.58, 7.47], [-2.23, 6.44, 8.26], [-4.46, 7.74, 9.23], [-8.93, -2.58, 10.14], [-2.23, 6.45, 11.05], [-2.23, 3.87, 11.98], [-8.93, -2.58, 12.88], [-2.25, 6.44, 13.79], [-2.24, 3.84, 14.71], [-8.93, -2.58, 15.53], [-2.22, 6.34, 16.47], [-2.01, 3.78, 17.3], [-4.46, 7.73, 6.74], [-2.23, 9.02, 7.47], [-2.23, -1.3, 8.26], [-4.46, -0.0, 9.23], [-2.23, 9.03, 10.14], [-2.23, -1.29, 11.05], [-4.47, 7.74, 11.98], [-2.23, 9.03, 12.9], [-2.23, -1.29, 13.8], [-4.48, 7.71, 14.67], [-2.26, 9.02, 15.64], [-2.23, -1.29, 16.43], [-4.46, 7.65, 17.26], [-4.27, 4.34, 29.18], [-8.33, 5.74, 29.18], [-7.51, 1.53, 29.19], [-10.06, 3.21, 28.78], [-5.72, 4.06, 28.47], [-7.36, 4.62, 28.48], [-7.03, 2.92, 28.47], [-7.7, 3.68, 26.99], [-6.05, 3.11, 26.99], [-6.38, 4.82, 26.99], [-7.81, 0.64, 26.43], [-9.05, 3.42, 26.02], [-10.73, 3.99, 26.02], [-10.39, 2.26, 26.02], [-2.12, 10.76, 24.58], [-9.38, 2.46, 24.58], [-9.73, 4.19, 24.58], [-6.7, 3.87, 24.11], [-3.47, 10.51, 23.61], [-8.5, 1.39, 23.63], [-7.05, -6.12, 23.64], [-4.36, 4.34, 22.21], [-8.29, 5.66, 22.21], [-7.47, 1.59, 22.21], [-9.98, 3.17, 21.75], [-5.71, 4.08, 21.29], [-7.38, 4.62, 21.29], [-7.02, 2.89, 21.28], [-7.71, 3.65, 19.84], [-6.01, 3.1, 19.84], [-6.39, 4.84, 19.84], [-7.53, 0.8, 19.46], [-9.01, 3.35, 18.79], [-10.62, 3.75, 19.25], [-10.23, 2.13, 18.66], [-7.62, -5.34, 29.18], [-2.74, 3.81, 29.18], [-1.93, -0.41, 29.19], [-4.47, 1.28, 28.78], [-9.07, -5.61, 28.47], [-1.78, 2.69, 28.48], [-1.45, 0.99, 28.47], [-2.11, 1.74, 26.99], [-0.46, 1.17, 26.99], [-0.79, 2.88, 26.99], [-2.23, -1.29, 26.43], [-3.47, 1.48, 26.02], [-5.14, 2.06, 26.02], [-4.81, 0.32, 26.02], [-5.47, 1.09, 24.58], [-3.8, 0.52, 24.58], [-4.14, 2.25, 24.58], [-1.12, 1.93, 24.11], [-6.82, 0.82, 23.64], [-2.91, -0.52, 23.61], [-3.67, 3.55, 23.63], [-7.73, -5.38, 22.2], [-2.67, 3.77, 22.16], [-1.93, -0.3, 22.17], [-4.47, 1.37, 21.75], [-9.06, -5.61, 21.22], [-1.76, 2.76, 21.15], [-1.51, 1.02, 21.2], [-2.07, 1.84, 19.65], [-0.46, 1.1, 19.8], [-0.66, 2.9, 19.69], [-2.24, -1.29, 19.49], [-3.44, 1.67, 18.67], [-5.11, 2.12, 18.79], [-4.66, 0.52, 19.25], [-3.15, -1.47, 29.18], [-7.21, -0.06, 29.18], [-6.4, -4.28, 29.19], [-8.94, -2.59, 28.78], [-4.61, -1.74, 28.47], [-6.24, -1.18, 28.48], [-5.92, -2.88, 28.47], [-6.58, -2.13, 26.99], [-4.93, -2.7, 26.99], [-5.26, -0.99, 26.99], [-6.7, -5.16, 26.43], [-7.94, -2.39, 26.02], [-9.61, -1.81, 26.02], [-9.27, -3.55, 26.02], [-1.0, 4.96, 24.58], [-8.26, -3.35, 24.58], [-8.61, -1.61, 24.58], [-5.59, -1.94, 24.11], [-2.34, 4.71, 23.62], [-7.38, -4.38, 23.62], [-8.16, -0.33, 23.62], [-3.25, -1.53, 22.17], [-7.12, -0.14, 22.2], [-6.41, -4.21, 22.16], [-8.93, -2.58, 21.58], [-4.61, -1.83, 21.2], [-6.25, -1.18, 21.22], [-5.99, -2.92, 21.16], [-6.66, -2.03, 19.7], [-5.04, -2.73, 19.65], [-5.2, -0.96, 19.8], [-6.71, -5.5, 19.46], [-8.0, -2.11, 18.54], [-9.81, -2.01, 18.54], [-9.0, -3.63, 18.54], [-8.74, 0.47, 29.18], [-3.86, 9.61, 29.18], [-3.05, 5.39, 29.19], [-5.59, 7.08, 28.78], [-10.19, 0.19, 28.47], [-2.89, 8.49, 28.48], [-2.56, 6.79, 28.47], [-3.23, 7.55, 26.99], [-1.58, 6.98, 26.99], [-1.91, 8.69, 26.99], [-3.35, 4.51, 26.43], [-4.59, 7.28, 26.02], [-6.26, 7.86, 26.02], [-5.92, 6.13, 26.02], [-6.59, 6.89, 24.58], [-4.91, 6.32, 24.58], [-5.26, 8.06, 24.58], [-2.24, 7.74, 24.11], [-5.71, -4.95, 23.63], [-4.01, 5.29, 23.64], [-4.8, 9.35, 23.61], [-8.8, 0.42, 22.16], [-3.76, 9.55, 22.17], [-3.03, 5.5, 22.2], [-5.67, 7.05, 21.74], [-10.13, 0.14, 21.16], [-2.82, 8.53, 21.2], [-2.57, 6.78, 21.22], [-3.29, 7.58, 19.8], [-1.63, 6.85, 19.69], [-1.83, 8.6, 19.65], [-3.64, 4.68, 19.45], [-4.84, 7.31, 19.25], [-6.45, 7.79, 18.67], [-5.99, 6.12, 18.8]], "largest_force_eV_per_A": 0.049}, "run_times": ["structure search with the learned potential PET-MAD and D3 (231 atoms): 674 s on 16 vCPUs (AMD EPYC).", "r²SCAN+rVV10 relaxation of a slab in our DFT code, 3 runs (91 to 231 atoms): 155 to 788 s each on 16 vCPUs (AMD EPYC, Intel Xeon).", "r²SCAN+rVV10 single point of a slab in our DFT code (231 atoms): 380 s on 60 vCPUs (Intel Xeon).", "r²SCAN+rVV10 single point of a slab in our DFT code, 2 runs (91 to 140 atoms): 89 to 167 s each on 16 vCPUs (AMD EPYC)."]}